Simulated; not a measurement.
{"formula": "Mg(HSeO3)2", "space_group": "P2_1/c", "property": "large polarons", "method": {"name": "r²SCAN, by Fröhlich's model and Feynman's solution of it, from the band masses, the Born charges and the vibrations at Γ", "program": "dft", "known_error": "In our tests on six simple semiconductors and halides, the electrons' coupling lay within 20% of the value that follows from measurements in five (listed by Devreese, arXiv:cond-mat/0004497) and was half of it in CuCl (whose measured phonon we took from memory), and holes, edges of d or f bands and compounds of Pb, Bi or Po weren't tested."}, "notes": ["Spin–orbit coupling is left out. Where an edge is made of the levels of Se, other than s levels, it can change that carrier's mass severalfold, and the other values change with the mass.", "Masses are in electron masses, at the polar phonons' energy from each band edge, and α is the Fröhlich coupling. The model leaves out short-range forces, which can trap a carrier whatever its α.", "Here k is in the reciprocal vectors of the cell that is given.", "The remaining notes are on the crystal's structure and ground state.", "The gap in r²SCAN is typically 20 to 30% too narrow, by our tests."], "values": {"electron_frohlich_coupling": 3.5, "electron_polaron_binding_meV": 258, "electron_polaron_mass_m_e": 4.4, "hole_frohlich_coupling": 7.23, "hole_polaron_binding_meV": null, "hole_polaron_mass_m_e": null, "mean_longitudinal_polar_phonon_meV": 70}, "structure": {"cell": {"a": 5.575, "b": 5.259, "c": 10.552, "beta": 120.9}, "sites": [["Mg", "2a", 0, 0, 0], ["H", "4e", 0.2968, 0.0394, 0.5273], ["Se", "4e", 0.3226, 0.6824, 0.3348], ["O", "4e", 0.1745, 0.5753, 0.7202], ["O", "4e", 0.2572, 0.7527, 0.9714], ["O", "4e", 0.3141, 0.2165, 0.5677]], "relaxed_in": "r²SCAN", "starting_structure": "a calculated one from the Materials Project"}, "ground_state": {"method": "r²SCAN", "program": "dft", "energy_above_hull_meV_per_atom": 0, "magnetic_order": "none"}, "notes_on_the_results": {"notes": ["ε∞ is 2.92 and ε₀ is 5.85, and 1/ε∞ − 1/ε₀, as a mean over directions, is 0.171. The longitudinal polar modes that screen most lie between 41 and 116 meV.", "Electrons, at the zone-boundary point k = (0.5, 0, 0): the conductivity mass is 1.9, and α uses ⟨√m⟩² = 2.0. Summed over the polar modes, α is 3.50, and with a mean phonon of 70 meV the length √(ħ/2mω) is 5.3 Å. The polaron is bound by 258 meV, and its mass is 4.4. So heavy a carrier, with so short a length, may really be a small polaron, which this model doesn't describe. Another valley at Γ, 0.13 eV further from the gap, is left out.", "Holes, at the zone-boundary point k = (0.5, 0.5, 0): the conductivity mass is 6.9, and α uses ⟨√m⟩² = 8.4, over 2 bands. Summed over the polar modes, α is 7.23, and with a mean phonon of 71 meV the length √(ħ/2mω) is 2.5 Å. The polaron is bound by 597 meV, and its mass is 360. With the band's anisotropy, the coupling is taken to add to the polaron's mass as α = 8.70 would in a round band. The bands' mixing, which is left out, would make the polaron heavier. By direction and band, the masses run from about 3.1 to 32 or more, so one mass stands for them only roughly. The polaron's binding and mass count as no value, since so strongly coupled a carrier may well trap itself and hop, which a large polaron's model doesn't describe."]}, "run_times": {"this_property": ["r²SCAN DFPT Γ-point phonons, permittivity and Born charges with their ground state (22 atoms, 36 k-points, further k-points of its own for the field's response): 59 s on 16 vCPUs (Intel Xeon).", "r²SCAN single point with band energies, 2 runs (22 atoms, 36 k-points, bands at 105 k-points): 14 to 23 s each on 16 vCPUs (Intel Xeon).", "r²SCAN single point with band energies, 3 runs (22 atoms, 36 k-points, bands at 5 k-points): 12 to 16 s each on 4 vCPUs (Intel Xeon), summing to 42 s.", "Together these used 28 vCPU-minutes."]}}